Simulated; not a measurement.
{"formula": "AgAsSe2", "space_group": "R-3m", "property": "the band gap in the modified Becke–Johnson potential, a semilocal stand-in for a hybrid", "method": {"name": "the mBJ potential, starting from the crystal as relaxed in r²SCAN", "program": "VASP 6.6.1", "run_in": "mBJ", "in_general": "Tran and Blaha's potential (2009) is made for gaps. It is self-consistent on the ground state's structure and magnetic order, without spin–orbit coupling. In our tests against measured gaps, it erred by 0.2 eV without bias for 29 common s–p semiconductors, where r²SCAN was 0.55 too low. mBJ averaged 0.7 too low for wide-gap insulators, 0.4 for empty d shells and 1.3 for copper(I). Open d shells can be far off. VASP gives the potential and its levels, and our own scripts find the band edges.", "caveats": ["The authors of mBJ fitted its two parameters to the measured band gaps of 23 solids, and this crystal may have been among them."]}, "values": {"band_gap_in_mBJ_in_eV": 0.35, "excess_of_the_least_direct_gap_over_the_band_gap_in_mBJ_in_eV": 0.79}, "structure": {"cell": {"a": 3.892, "c": 19.619}, "sites": [["Ag", "3a", 0, 0, 0], ["As", "3b", 0, 0, 0.5], ["Se", "6c", 0, 0, 0.2454]], "relaxed_in": "r²SCAN", "starting_structure": "a measured one from the Crystallography Open Database"}, "notes_on_the_results": {"notes": ["Band gap in mBJ, by VASP, on the structure that r²SCAN gave: 0.35 eV, indirect, from a point near k = (0.21, 0.21, 0) to the zone-boundary point k = (0, 0, 1.5). The least direct gap is 1.14 eV, at a point near k = (0, 0.19, 0.13). Here k is in the reciprocal axes of the conventional cell.", "The potential's strength c, which follows from the cell's mean of |∇ρ|/ρ, is 1.24. Becke and Johnson's own potential has c = 1.", "Band gap in r²SCAN itself, by our DFT code in the ground state: 0.11 eV, indirect, from a point near k = (0.21, 0.21, 0) to a point near k = (0, 0.18, 0.35)."]}, "run_times": {"this_calculation": ["VASP, mBJ ground state and band-edge search (4 atoms, 256 k-points): 51 s on 16 vCPUs (Intel Xeon)."]}}